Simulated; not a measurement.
{"formula": "Ta2BSb", "space_group": "P6_3/mmc", "property": "plasma frequency and Fermi velocity", "method": {"name": "r²SCAN", "program": "The DFT code and BoltzTraP2 26.3.1", "known_error": "In our tests on 28 metals, its plasma frequencies missed the measured ones by 13% in the median and were mostly too high, most of all in the magnets Fe and FeSn, at 1.7 and 2.6 times the measured."}, "notes": ["BoltzTraP2 interpolated the bands from 840 irreducible k-points. The sums over the Fermi surface are at 300 K, without spin–orbit coupling. The plasma frequency is Drude's, unscreened. All electrons are taken to have one mean free path λ, which isn't calculated. Correlations that make electrons heavier are left out."], "structure": {"cell": {"a": 3.439, "c": 12.758}, "sites": [["Ta", "4f", "1/3", "2/3", 0.5888], ["B", "2a", 0, 0, 0], ["Sb", "2c", "1/3", "2/3", 0.25]], "relaxed_in": "r²SCAN", "starting_structure": "a calculated one from the Open Quantum Materials Database"}, "values": {"plasma_frequency_eV": 3.16, "rms_fermi_velocity_1e5_m_per_s": 4.77, "resistivity_times_mean_free_path_1e-16_ohm_m2": 24.9, "lowest_plasma_frequency_eV": 2.84, "highest_plasma_frequency_eV": 3.73, "resistivity_times_mean_free_path_along_best_axis_1e-16_ohm_m2": 17.7, "resistivity_times_mean_free_path_along_worst_axis_1e-16_ohm_m2": 31.1}, "ground_state": {"method": "r²SCAN", "program": "dft", "energy_above_hull_meV_per_atom": 93, "magnetic_order": "none"}, "notes_on_the_results": {"notes": ["The plasma frequency is 2.84 eV in the ab plane and 3.73 along c, with a root mean square of 3.16. On their own k-mesh, these sums have 0.27 states per eV and atom at the Fermi level.", "The resistivity times λ is 31.1 × 10⁻¹⁶ Ω m² in the ab plane and 17.7 along c, with a harmonic mean of 24.9."]}, "run_times": {"this_property": ["r²SCAN single point with band energies, 2 runs (8 atoms, 432 k-points): 12 s (bands at 72 k-points) and 14 s (bands at 160 k-points) on 4 vCPUs (AMD EPYC).", "r²SCAN single point with band energies, 5 runs (8 atoms, 432 k-points): from 6 s (bands at 320 k-points) to 11 s (bands at 840 k-points) on 16 vCPUs (AMD EPYC), summing to 40 s.", "BoltzTraP2, band interpolation and Boltzmann transport, 4 runs (8 atoms, 5 bands): from 6 s (72 irreducible k-points) to 12 s (840 irreducible k-points) on 4 vCPUs (AMD EPYC), summing to 32 s.", "Together these used 15 vCPU-minutes."]}}